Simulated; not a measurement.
{"formula": "Sr2La2MgTi3O12", "space_group": "P1", "property": "elastic stiffness", "method": {"name": "r²SCAN, from the stresses under strains of about 1% with the atoms relaxed, at 0 K", "program": "dft", "known_error": "In our tests of r²SCAN on semiconductors and insulators without moments, the bulk modulus was typically 6% from the measured one (167 crystals), and the shear modulus 4%, mostly too high (57)."}, "notes": ["The constants are the independent ones, in Voigt's notation, with x along a and y in the plane of a and b.", "The first three moduli are a polycrystal's, as Hill's means of Reuss's and Voigt's bounds, and they give the sound speeds and the Debye temperature. The hydrostatic bulk modulus is a single crystal's, in the limit of zero pressure. The minimum conductivity is Cahill's estimate of what vibrations alone would carry in the same solid fully disordered, at high temperature, and isn't the crystal's.", "An elastically stable crystal can still have unstable vibrations.", "The remaining notes are on the crystal's structure and ground state.", "The gap in r²SCAN is typically 20 to 30% too narrow, by our tests."], "values": {"bulk_modulus_GPa": 158, "shear_modulus_GPa": 88.3, "young_modulus_GPa": 223, "poisson_ratio": 0.26, "elastically_stable": true, "elastic_constants_GPa": {"C11": 263, "C12": 85.5, "C13": 87.2, "C22": 297, "C23": 124, "C33": 279, "C44": 106, "C55": 99.2, "C66": 64.6, "C14": 1.2, "C15": -5.3, "C16": -5.6, "C24": 0.2, "C25": 2.1, "C26": -4.7, "C34": 0.6, "C35": 0.1, "C36": -11.0, "C45": 0.1, "C46": 3.2, "C56": -1.2}, "density_g_per_cm3": 5.59, "hydrostatic_bulk_modulus_GPa": 157, "bulk_modulus_bounds_GPa": [157, 159], "shear_modulus_bounds_GPa": [86.6, 90.0], "universal_anisotropy_index": 0.21, "bulk_over_shear_modulus": 1.79, "young_moduli_along_x_y_z_GPa": [226, 232, 215], "linear_compressibilities_along_x_y_z_per_TPa": [2.57, 1.8, 2.01], "longitudinal_sound_speed_km_per_s": 7.02, "transverse_sound_speed_km_per_s": 3.97, "mean_sound_speed_km_per_s": 4.42, "debye_temperature_K": 574, "minimum_lattice_thermal_conductivity_W_per_m_K": 1.6}, "structure": {"cell": {"a": 5.549, "b": 5.56, "c": 7.825, "alpha": 89.96, "beta": 89.98, "gamma": 90}, "sites": [["Sr", "1a", 0, 0, 0], ["Sr", "1a", 0.4732, 0.4988, 0.4889], ["La", "1a", 0.5013, 0.4953, 0.007], ["La", "1a", 0.9615, 0.988, 0.4812], ["Mg", "1a", 0.4858, 0.9971, 0.2435], ["Ti", "1a", 0.4775, 0.9972, 0.7426], ["Ti", "1a", 0.9812, 0.4954, 0.7452], ["Ti", "1a", 0.9892, 0.4964, 0.2441], ["O", "1a", 0.2049, 0.7661, 0.2789], ["O", "1a", 0.217, 0.7706, 0.7076], ["O", "1a", 0.2588, 0.2819, 0.2138], ["O", "1a", 0.2625, 0.2714, 0.7755], ["O", "1a", 0.4832, 0.9278, 0.9831], ["O", "1a", 0.5094, 0.0486, 0.5049], ["O", "1a", 0.7313, 0.7333, 0.7146], ["O", "1a", 0.7273, 0.7217, 0.2697], ["O", "1a", 0.7557, 0.2409, 0.7787], ["O", "1a", 0.7638, 0.2391, 0.2147], ["O", "1a", 0.9906, 0.5508, 0.9903], ["O", "1a", 0.9925, 0.4306, 0.4983]], "relaxed_in": "r²SCAN", "starting_structure": "a calculated one from the Materials Project"}, "ground_state": {"method": "r²SCAN", "program": "dft", "energy_above_hull_meV_per_atom": 16, "magnetic_order": "none"}, "run_times": {"this_property": ["r²SCAN relaxation in a fixed cell for the elastic constants, 13 runs (20 atoms, 72 k-points): from 28 s (4 steps) to 86 s (6 steps) on 16 vCPUs (Intel Xeon), summing to 13 min."]}}